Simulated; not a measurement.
{"formula": "Ba2Ni", "space_group": "C2/m", "property": "relaxed structure and formation energy", "method": {"name": "r²SCAN+rVV10", "program": "dft", "known_error": "On crystals of molecules or chains in our tests, it missed measured formation enthalpies by 0.07 eV per atom and volumes by 3% on average. Its competing phases and elements may have used any of our builds. Put on one zero, their energies agreed within 0.13 meV per atom in nine of ten, but about one magnetic run in fifty ended in another state."}, "notes": ["A learned potential took the relaxation's first steps, and DFT finished it. No distortion of lower symmetry was looked for, except any that an order of spins or orbitals brings, so the crystal may be unstable against one.", "The hull is built from a list of measured and predicted phases of these elements, in the same method. Most of those were relaxed by a learned potential and then loosely by DFT, which in a few left the potential's cell as it was.", "In our tests the cohesive energies of 22 transition metals missed by 0.4 eV per atom on average, and a compound carries its elements' errors in proportion.", "The states at the Fermi level are averaged over about 0.1 eV.", "A label such as Ba1 counts that element's sites, in the structure's order.", "The formation energy is relative to bcc Ba and ferromagnetic fcc Ni.", "r²SCAN+rVV10 can give a metal moments that are too large, or that the real one lacks, and can choose the wrong order."], "caution": "Some of these results are doubtful; see the notes after them.", "values": {"formation_energy_eV_per_atom": 0.039, "energy_above_hull_meV_per_atom": 39, "cohesive_energy_eV_per_atom": 3.08, "band_gap_eV": 0.0, "states_at_fermi_level_per_eV_per_atom": 0.8, "unenhanced_sommerfeld_coefficient_mJ_per_K2_per_mol_of_atoms": 1.88, "density_g_per_cm3": 4.25, "volume_Å3_per_atom": 43.38, "magnetic_order": "antiferromagnetic", "kind_of_order_is_decided_in_this_method": true, "net_moment_μB_per_formula_unit": 0.0, "dimensions_of_bonding": 1, "is_polar": false, "nearest_neighbours_Å": {"Ni–Ni": 2.29, "Ba–Ni": 3.01}, "neighbours": {"Ba1": "3 Ni (1 at 3.01 and 2 at 3.32 Å)", "Ba2": "3 Ni (1 at 3.03 and 2 at 3.31 Å)", "Ni": "2 Ni at 2.29 Å (141° apart) and 6 Ba at 3.01 to 3.32 Å"}, "lowest_mixture_of_other_formulas": [{"formula": "Ba", "share_of_atoms": 0.667}, {"formula": "Ni", "share_of_atoms": 0.333}], "energy_above_that_mixture_meV_per_atom": 39}, "structure": {"cell": {"a": 16.408, "b": 4.314, "c": 7.552, "beta": 103.13}, "sites": [["Ba", "4i", 0.094, 0, 0.2698], ["Ba", "4i", 0.3389, 0, 0.2312], ["Ni", "4i", 0.2563, 0, 0.5522]], "relaxed_in": "r²SCAN+rVV10", "before_relaxation": {"source": "a calculated one from the Alexandria database", "space_group": "C2/m", "cell": {"a": 16.427, "b": 4.36, "c": 7.481, "beta": 99.75}, "sites": [["Ba", "4i", 0.0947, 0, 0.2902], ["Ba", "4i", 0.3379, 0, 0.2161], ["Ni", "4i", 0.2568, 0, 0.5629]]}}, "notes_on_the_results": {"notes": ["In a separate calculation of its elastic constants at 0 K, a strain lowered the structure's energy, so it came out mechanically unstable. These values are for it undistorted.", "The strongest bonds, judged by their lengths, form chains, and the shortest contact between those is Ba–Ba at 4.52 Å.", "Learned potentials relaxed some other structures of this formula and put them higher, and DFT didn't calculate them, so one may still be lower.", "The Ba–Ba contact of 4.52 Å isn't counted as a bond, but is at most 5% longer than the bonds in Ba metal, so the crystal's bonding may well be three-dimensional after all."]}, "run_times": {"relaxation_and_ground_state": ["The learned potential PET-OMat, first guess at the structure, which DFT may not use (6 atoms): 9 s on 4 vCPUs (AMD EPYC).", "r²SCAN+rVV10 single point, 2 runs (6 atoms): 16 s (200 k-points, light settings) and 28 s (36 k-points, spin-polarised) on 4 vCPUs (AMD EPYC).", "r²SCAN+rVV10 single point, 14 runs (spin-polarised, light settings): from 17 s (6 atoms, 200 k-points) to 70 s (24 atoms, 50 k-points) on 16 vCPUs (AMD EPYC), summing to 6.8 min.", "r²SCAN+rVV10 relaxation, 7 runs (spin-polarised): from 49 s (12 atoms, 196 k-points, 2 steps) to 2.0 min (6 atoms, 405 k-points, 5 steps) on 16 vCPUs (AMD EPYC), summing to 8.5 min.", "r²SCAN+rVV10 single point with band energies (12 atoms, 196 k-points, bands at 125 k-points, spin-polarised): 1.7 min on 16 vCPUs (AMD EPYC).", "Together these used 4.6 vCPU-hours."]}}